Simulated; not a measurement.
{"formula": "BaIr2GeP", "space_group": "I4mm", "property": "orbital make-up of the electronic states", "method": {"name": "r²SCAN, with Löwdin's projections of the states", "program": "our DFT code", "known_error": "In our tests on 61 crystals, our DFT code and VASP agreed within 0.05 eV on a centre and 1 point on a share nine times in ten, but another choice of orbitals often changes a share by 10 to 60% of itself, and typically moves a centre by 0.1 eV, or by 0.3 for an early metal's d and 0.7 for a metal's p."}, "notes": ["Our DFT code projects the states on free atoms' orbitals, made orthogonal by Löwdin's method, and our own script averages over energy, so counts and shares are approximate.", "A shell's centre is the mean energy of the middle 80% of its filled states, over all its element's atoms, and its marks are the means around their 10% and 90% points. Its count includes its share of the bonds, so a formally empty shell has one too.", "Energies are from the Fermi level, and states are counted down to −12 eV, or −17 for Ba 5p, Ge 4s, Ge 4p and P 3p. A shell may have gaps between its marks, so its centre is a mean and needn't be a level. Weight in a distant band can pull a mark far out, and the centre too.", "Densities of states are of both spins, and are converged to about 5%, except beside narrow peaks and in dips. Those at the Fermi level are averaged over about 0.1 eV, so beside a steep edge they take in its tail.", "The rest of the states lies in shells that aren't named, such as most elements' outer s, or in no orbital, as between the atoms. Most metals' empty p shells aren't projected on, so their neighbours' counts and shares take in part of that weight.", "The empty d shell of Ba is projected on for the shares, and not for the counts.", "The d shell of Ba is wide enough to take in part of the neighbours' states, so its weight at the Fermi level can be too high.", "These states are calculated without spin–orbit coupling, which would split Ba 5p and Ir 5d."], "values": {"filled_shells": {"Ba 5p": {"electrons_per_atom": 6.0, "centre_eV": -14.34, "lower_mark_eV": -14.7, "upper_mark_eV": -13.5}, "Ir 5d": {"electrons_per_atom": 8.0, "centre_eV": -3.7, "lower_mark_eV": -6.4, "upper_mark_eV": -1.7}, "Ge 4s": {"electrons_per_atom": 1.6, "centre_eV": -9.19, "lower_mark_eV": -10.5, "upper_mark_eV": -3.1}, "Ge 4p": {"electrons_per_atom": 3.1, "centre_eV": -3.76, "lower_mark_eV": -6.7, "upper_mark_eV": -1.1}, "P 3p": {"electrons_per_atom": 3.7, "centre_eV": -5.14, "lower_mark_eV": -7.3, "upper_mark_eV": -1.6}}, "states_at_the_fermi_level_per_eV_per_atom": 0.36, "mean_states_per_eV_per_atom_in_ranges_from_the_fermi_level": {"−1.5 to 0 eV": 0.28, "−0.3 to 0 eV": 0.26, "0 to 0.3 eV": 0.44, "0 to 1.5 eV": 0.61}, "shares_at_the_fermi_level_percent": {"Ir 5d": 29, "Ba 5d": 27, "Ge 4p": 16, "P 3p": 11, "Ge 4s": 2, "the rest": 15}, "states_at_the_fermi_level_per_eV_per_atom_of_its_element": {"Ba 5d": 0.5, "Ir 5d": 0.27, "Ge 4s": 0.027, "Ge 4p": 0.29, "P 3p": 0.2}}, "structure": {"cell": {"a": 4.036, "c": 12.884}, "sites": [["Ba", "2a", 0, 0, 0], ["Ir", "4b", 0, 0.5, 0.2365], ["Ge", "2a", 0, 0, 0.3484], ["P", "2a", 0, 0, 0.6475]], "relaxed_in": "r²SCAN", "starting_structure": "a calculated one from the Open Quantum Materials Database"}, "ground_state": {"method": "r²SCAN", "program": "our DFT code", "energy_above_hull_meV_per_atom": 0, "magnetic_order": "none"}, "notes_on_the_results": {"notes": ["Within 1.5 eV of the Fermi level the density of states, per eV and atom and averaged over about 0.1 eV, is highest (0.99) at +1.15 eV. Within 1.5 eV of the Fermi level it is lowest (0.19) at −0.40 eV."]}, "run_times": {"this_property": ["Our DFT code, r²SCAN single point with density of states, 2 runs (5 atoms, 9×9×9 k-mesh, 17×17×17 k-mesh for the density of states): 19 to 20 s each on 16 vCPUs (AMD EPYC).", "Of these, the runs added for the analysis of the shells (methods run: r²SCAN) used 5.1 vCPU-minutes.", "Of these, the runs added for the analysis of the Fermi level (methods run: r²SCAN) used 5.3 vCPU-minutes.", "A calculation may also rest on runs that weren't added for it."]}}